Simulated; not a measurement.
{"formula": "BaY2S4", "space_group": "Pnma", "property": "shifts of the vibrations at Γ with pressure", "method": {"name": "harmonic modes at Γ, from force constants by displacements in r²SCAN+rVV10, in cells with 2% less and more volume, with the shape and atoms relaxed", "program": "The DFT code, with our own scripts for the modes and their slopes", "known_error": "In our tests on 14 insulators without moments, half of 62 measured slopes, all under 10 cm⁻¹ per GPa, were met within 0.4, and nine in ten within 1.1."}, "notes": ["A Grüneisen parameter is −d ln ν/d ln V, and a slope is that times the frequency over the bulk modulus, both at zero pressure and 0 K.", "In our tests, two codes' Grüneisen parameters differed by up to 0.15 for lines above 170 cm⁻¹, and mostly by up to 0.4 for those from 90 to 150, and none under 90 was compared. For a line near 90 cm⁻¹ that pressure softens fast, they were −5.9 and −4.4.", "Polar modes are taken at their transverse frequencies.", "The remaining notes are on the crystal's structure and ground state.", "The gap in r²SCAN+rVV10 is typically 20 to 30% too narrow, by our tests."], "structure": {"cell": {"a": 12.217, "b": 4.031, "c": 14.492}, "sites": [["Ba", "4c", 0.2424, 0.25, 0.1618], ["Y", "4c", 0.0678, 0.25, 0.3916], ["Y", "4c", 0.0788, 0.25, 0.8984], ["S", "4c", 0.0818, 0.25, 0.5774], ["S", "4c", 0.2925, 0.25, 0.8358], ["S", "4c", 0.3748, 0.25, 0.5234], ["S", "4c", 0.478, 0.25, 0.283]], "relaxed_in": "r²SCAN+rVV10", "starting_structure": "a calculated one from the Materials Project"}, "values": {"highest_mode_slope_cm-1_per_GPa": 5.2, "highest_mode_gruneisen_parameter": 1.0, "least_gruneisen_parameter_of_modes_from_50_cm-1": -0.9, "modes": [{"frequency_cm-1": 51, "symmetry": "Ag", "allowed_in": "Raman", "gruneisen_parameter": -0.9, "slope_cm-1_per_GPa": -0.7, "kinetic_energy_and_motion": "Y 42%, Ba 35%, S 23%"}, {"frequency_cm-1": 57, "symmetry": "B3u", "allowed_in": "infrared", "gruneisen_parameter": 1.0, "slope_cm-1_per_GPa": 0.8, "kinetic_energy_and_motion": "Ba 46%, Y 32%, S 22%"}, {"frequency_cm-1": 58, "symmetry": "Au", "allowed_in": "neither Raman nor infrared", "gruneisen_parameter": 1.5, "slope_cm-1_per_GPa": 1.4, "kinetic_energy_and_motion": "Y 41%, Ba 38%, S 21%"}, {"frequency_cm-1": 61, "symmetry": "B1u", "allowed_in": "infrared", "gruneisen_parameter": 1.4, "slope_cm-1_per_GPa": 1.4, "kinetic_energy_and_motion": "Ba 45%, Y 36%, S 19%"}, {"frequency_cm-1": 64, "symmetry": "B1g", "allowed_in": "Raman", "gruneisen_parameter": 1.2, "slope_cm-1_per_GPa": 1.1, "kinetic_energy_and_motion": "Ba 65%, Y 23%"}, {"frequency_cm-1": 66, "symmetry": "Au", "allowed_in": "neither Raman nor infrared", "gruneisen_parameter": 2.0, "slope_cm-1_per_GPa": 2.0, "kinetic_energy_and_motion": "Y 72%, S 26%"}, {"frequency_cm-1": 67, "symmetry": "B3u", "allowed_in": "infrared", "gruneisen_parameter": 0.0, "slope_cm-1_per_GPa": 0.0, "kinetic_energy_and_motion": "Y 54%, S 32%"}, {"frequency_cm-1": 71, "symmetry": "B3g", "allowed_in": "Raman", "gruneisen_parameter": 2.0, "slope_cm-1_per_GPa": 2.2, "kinetic_energy_and_motion": "Ba 89%"}, {"frequency_cm-1": 74, "symmetry": "B2g", "allowed_in": "Raman", "gruneisen_parameter": 0.3, "slope_cm-1_per_GPa": 0.4, "kinetic_energy_and_motion": "Ba 61%, Y 29%"}, {"frequency_cm-1": 75, "symmetry": "Ag", "allowed_in": "Raman", "gruneisen_parameter": 1.4, "slope_cm-1_per_GPa": 1.6, "kinetic_energy_and_motion": "Ba 83%"}, {"frequency_cm-1": 78, "symmetry": "B2u", "allowed_in": "infrared", "gruneisen_parameter": 1.3, "slope_cm-1_per_GPa": 1.5, "kinetic_energy_and_motion": "Y 78%, S 22%"}, {"frequency_cm-1": 81, "symmetry": "Au", "allowed_in": "neither Raman nor infrared", "gruneisen_parameter": 2.0, "slope_cm-1_per_GPa": 2.5, "kinetic_energy_and_motion": "Ba 57%, Y 33%"}, {"frequency_cm-1": 85, "symmetry": "B1g", "allowed_in": "Raman", "gruneisen_parameter": 1.5, "slope_cm-1_per_GPa": 2.0, "kinetic_energy_and_motion": "Y 58%, Ba 25%, S 17%"}, {"frequency_cm-1": 86, "symmetry": "B3g", "allowed_in": "Raman", "gruneisen_parameter": 1.0, "slope_cm-1_per_GPa": 1.3, "kinetic_energy_and_motion": "Y 82%, S 18%"}, {"frequency_cm-1": 86, "symmetry": "B1u", "allowed_in": "infrared", "gruneisen_parameter": 0.8, "slope_cm-1_per_GPa": 1.1, "kinetic_energy_and_motion": "Y 55%, S 23%, Ba 22%"}, {"frequency_cm-1": 86, "symmetry": "B2g", "allowed_in": "Raman", "gruneisen_parameter": 1.1, "slope_cm-1_per_GPa": 1.4, "kinetic_energy_and_motion": "Ba 68%, Y 22%"}, {"frequency_cm-1": 89, "symmetry": "B2u", "allowed_in": "infrared", "gruneisen_parameter": 2.5, "slope_cm-1_per_GPa": 3.4, "kinetic_energy_and_motion": "Ba 66%, Y 29%"}, {"frequency_cm-1": 93, "symmetry": "Ag", "allowed_in": "Raman", "gruneisen_parameter": 1.3, "slope_cm-1_per_GPa": 1.8, "kinetic_energy_and_motion": "Ba 45%, Y 43%"}, {"frequency_cm-1": 94, "symmetry": "B3g", "allowed_in": "Raman", "gruneisen_parameter": 1.1, "slope_cm-1_per_GPa": 1.6, "kinetic_energy_and_motion": "Y 73%, S 18%"}, {"frequency_cm-1": 97, "symmetry": "B1g", "allowed_in": "Raman", "gruneisen_parameter": 1.2, "slope_cm-1_per_GPa": 1.8, "kinetic_energy_and_motion": "Y 79%"}, {"frequency_cm-1": 108, "symmetry": "B2g", "allowed_in": "Raman", "gruneisen_parameter": 1.5, "slope_cm-1_per_GPa": 2.5, "kinetic_energy_and_motion": "Y 55%, S 35%"}, {"frequency_cm-1": 111, "symmetry": "B3u", "allowed_in": "infrared", "gruneisen_parameter": 2.0, "slope_cm-1_per_GPa": 3.3, "kinetic_energy_and_motion": "Ba 44%, Y 34%, S 22%"}, {"frequency_cm-1": 115, "symmetry": "B1u", "allowed_in": "infrared", "gruneisen_parameter": 1.6, "slope_cm-1_per_GPa": 2.9, "kinetic_energy_and_motion": "Ba 37%, Y 36%, S 27%"}, {"frequency_cm-1": 119, "symmetry": "B1u", "allowed_in": "infrared", "gruneisen_parameter": 1.1, "slope_cm-1_per_GPa": 2.1, "kinetic_energy_and_motion": "Y 48%, Ba 35%, S 17%"}, {"frequency_cm-1": 124, "symmetry": "B3u", "allowed_in": "infrared", "gruneisen_parameter": 1.8, "slope_cm-1_per_GPa": 3.4, "kinetic_energy_and_motion": "Ba 42%, Y 37%, S 22%"}, {"frequency_cm-1": 127, "symmetry": "B2g", "allowed_in": "Raman", "gruneisen_parameter": 1.1, "slope_cm-1_per_GPa": 2.2, "kinetic_energy_and_motion": "Y 42%, Ba 40%, S 19%"}, {"frequency_cm-1": 136, "symmetry": "Ag", "allowed_in": "Raman", "gruneisen_parameter": 1.2, "slope_cm-1_per_GPa": 2.5, "kinetic_energy_and_motion": "Y 57%, S 39%"}, {"frequency_cm-1": 148, "symmetry": "B2g", "allowed_in": "Raman", "gruneisen_parameter": 1.6, "slope_cm-1_per_GPa": 3.5, "kinetic_energy_and_motion": "S 67%, Y 32%"}, {"frequency_cm-1": 148, "symmetry": "B1u", "allowed_in": "infrared", "gruneisen_parameter": 1.9, "slope_cm-1_per_GPa": 4.2, "kinetic_energy_and_motion": "S 49%, Y 31%, Ba 20%"}, {"frequency_cm-1": 150, "symmetry": "Ag", "allowed_in": "Raman", "gruneisen_parameter": 1.0, "slope_cm-1_per_GPa": 2.4, "kinetic_energy_and_motion": "Y 56%, S 36%"}, {"frequency_cm-1": 150, "symmetry": "B3u", "allowed_in": "infrared", "gruneisen_parameter": 1.4, "slope_cm-1_per_GPa": 3.2, "kinetic_energy_and_motion": "Y 49%, S 33%, Ba 19%"}, {"frequency_cm-1": 151, "symmetry": "B1u", "allowed_in": "infrared", "gruneisen_parameter": 1.8, "slope_cm-1_per_GPa": 4.1, "kinetic_energy_and_motion": "S 76%, Y 15%"}, {"frequency_cm-1": 153, "symmetry": "B2g", "allowed_in": "Raman", "gruneisen_parameter": 1.0, "slope_cm-1_per_GPa": 2.3, "kinetic_energy_and_motion": "Y 46%, S 42%"}, {"frequency_cm-1": 158, "symmetry": "B3u", "allowed_in": "infrared", "gruneisen_parameter": 1.5, "slope_cm-1_per_GPa": 3.5, "kinetic_energy_and_motion": "S 82%, Y 16%"}, {"frequency_cm-1": 159, "symmetry": "Ag", "allowed_in": "Raman", "gruneisen_parameter": 1.9, "slope_cm-1_per_GPa": 4.6, "kinetic_energy_and_motion": "S 60%, Y 25%"}, {"frequency_cm-1": 171, "symmetry": "Ag", "allowed_in": "Raman", "gruneisen_parameter": 0.78, "slope_cm-1_per_GPa": 2.0, "kinetic_energy_and_motion": "S 51%, Y 45%"}, {"frequency_cm-1": 175, "symmetry": "B2g", "allowed_in": "Raman", "gruneisen_parameter": 0.7, "slope_cm-1_per_GPa": 1.9, "kinetic_energy_and_motion": "Y 76%, S 23%"}, {"frequency_cm-1": 192, "symmetry": "B3u", "allowed_in": "infrared", "gruneisen_parameter": 1.9, "slope_cm-1_per_GPa": 5.6, "kinetic_energy_and_motion": "S 73%, Y 27%"}, {"frequency_cm-1": 196, "symmetry": "B1u", "allowed_in": "infrared", "gruneisen_parameter": 1.82, "slope_cm-1_per_GPa": 5.5, "kinetic_energy_and_motion": "S 72%, Y 27%"}, {"frequency_cm-1": 203, "symmetry": "B2u", "allowed_in": "infrared", "gruneisen_parameter": 2.19, "slope_cm-1_per_GPa": 6.8, "kinetic_energy_and_motion": "S 70%, Y 28%; stretches Y–S"}, {"frequency_cm-1": 205, "symmetry": "Au", "allowed_in": "neither Raman nor infrared", "gruneisen_parameter": 1.64, "slope_cm-1_per_GPa": 5.2, "kinetic_energy_and_motion": "S 79%, Y 21%; stretches Y–S"}, {"frequency_cm-1": 206, "symmetry": "Au", "allowed_in": "neither Raman nor infrared", "gruneisen_parameter": 2.21, "slope_cm-1_per_GPa": 7.0, "kinetic_energy_and_motion": "S 80%, Y 20%; stretches Y–S"}, {"frequency_cm-1": 207, "symmetry": "B1g", "allowed_in": "Raman", "gruneisen_parameter": 2.29, "slope_cm-1_per_GPa": 7.3, "kinetic_energy_and_motion": "S 79%, Y 20%; stretches Y–S"}, {"frequency_cm-1": 207, "symmetry": "Ag", "allowed_in": "Raman", "gruneisen_parameter": 1.12, "slope_cm-1_per_GPa": 3.6, "kinetic_energy_and_motion": "S 53%, Y 45%"}, {"frequency_cm-1": 208, "symmetry": "B2u", "allowed_in": "infrared", "gruneisen_parameter": 1.52, "slope_cm-1_per_GPa": 4.9, "kinetic_energy_and_motion": "S 92%; stretches Y–S"}, {"frequency_cm-1": 208, "symmetry": "B3g", "allowed_in": "Raman", "gruneisen_parameter": 2.32, "slope_cm-1_per_GPa": 7.4, "kinetic_energy_and_motion": "S 84%, Y 15%; stretches Y–S"}, {"frequency_cm-1": 215, "symmetry": "B2u", "allowed_in": "infrared", "gruneisen_parameter": 1.88, "slope_cm-1_per_GPa": 6.2, "kinetic_energy_and_motion": "S 93%; stretches Y–S"}, {"frequency_cm-1": 215, "symmetry": "Au", "allowed_in": "neither Raman nor infrared", "gruneisen_parameter": 1.81, "slope_cm-1_per_GPa": 6.0, "kinetic_energy_and_motion": "S 94%; stretches Y–S"}, {"frequency_cm-1": 218, "symmetry": "B3u", "allowed_in": "infrared", "gruneisen_parameter": 1.2, "slope_cm-1_per_GPa": 4.0, "kinetic_energy_and_motion": "S 75%, Y 25%; stretches Y–S"}, {"frequency_cm-1": 220, "symmetry": "B2g", "allowed_in": "Raman", "gruneisen_parameter": 1.67, "slope_cm-1_per_GPa": 5.6, "kinetic_energy_and_motion": "S 81%, Y 18%"}, {"frequency_cm-1": 220, "symmetry": "B3g", "allowed_in": "Raman", "gruneisen_parameter": 1.45, "slope_cm-1_per_GPa": 4.9, "kinetic_energy_and_motion": "S 88%; stretches Y–S"}, {"frequency_cm-1": 222, "symmetry": "B1u", "allowed_in": "infrared", "gruneisen_parameter": 1.13, "slope_cm-1_per_GPa": 3.9, "kinetic_energy_and_motion": "S 71%, Y 29%; stretches Y–S"}, {"frequency_cm-1": 222, "symmetry": "B1g", "allowed_in": "Raman", "gruneisen_parameter": 1.55, "slope_cm-1_per_GPa": 5.3, "kinetic_energy_and_motion": "S 90%; stretches Y–S"}, {"frequency_cm-1": 224, "symmetry": "B3g", "allowed_in": "Raman", "gruneisen_parameter": 1.41, "slope_cm-1_per_GPa": 4.8, "kinetic_energy_and_motion": "S 94%; stretches Y–S"}, {"frequency_cm-1": 224, "symmetry": "B1g", "allowed_in": "Raman", "gruneisen_parameter": 1.3, "slope_cm-1_per_GPa": 4.5, "kinetic_energy_and_motion": "S 98%; stretches Y–S"}, {"frequency_cm-1": 226, "symmetry": "B2g", "allowed_in": "Raman", "gruneisen_parameter": 0.95, "slope_cm-1_per_GPa": 3.3, "kinetic_energy_and_motion": "S 95%; stretches Y–S"}, {"frequency_cm-1": 227, "symmetry": "Ag", "allowed_in": "Raman", "gruneisen_parameter": 1.35, "slope_cm-1_per_GPa": 4.7, "kinetic_energy_and_motion": "S 83%, Y 17%; stretches Y–S"}, {"frequency_cm-1": 227, "symmetry": "Au", "allowed_in": "neither Raman nor infrared", "gruneisen_parameter": 1.39, "slope_cm-1_per_GPa": 4.8, "kinetic_energy_and_motion": "S 90%; stretches Y–S"}, {"frequency_cm-1": 228, "symmetry": "B2u", "allowed_in": "infrared", "gruneisen_parameter": 1.43, "slope_cm-1_per_GPa": 5.0, "kinetic_energy_and_motion": "S 90%; stretches Y–S"}, {"frequency_cm-1": 230, "symmetry": "Ag", "allowed_in": "Raman", "gruneisen_parameter": 1.34, "slope_cm-1_per_GPa": 4.7, "kinetic_energy_and_motion": "S 86%; stretches Y–S"}, {"frequency_cm-1": 231, "symmetry": "B1g", "allowed_in": "Raman", "gruneisen_parameter": 1.44, "slope_cm-1_per_GPa": 5.1, "kinetic_energy_and_motion": "S 90%; stretches Y–S"}, {"frequency_cm-1": 231, "symmetry": "B2g", "allowed_in": "Raman", "gruneisen_parameter": 1.24, "slope_cm-1_per_GPa": 4.4, "kinetic_energy_and_motion": "S 74%, Y 26%; stretches Y–S"}, {"frequency_cm-1": 231, "symmetry": "B3g", "allowed_in": "Raman", "gruneisen_parameter": 1.41, "slope_cm-1_per_GPa": 5.0, "kinetic_energy_and_motion": "S 93%; stretches Y–S"}, {"frequency_cm-1": 239, "symmetry": "B3u", "allowed_in": "infrared", "gruneisen_parameter": 1.56, "slope_cm-1_per_GPa": 5.7, "kinetic_energy_and_motion": "S 72%, Y 28%; stretches Y–S"}, {"frequency_cm-1": 243, "symmetry": "B1u", "allowed_in": "infrared", "gruneisen_parameter": 1.37, "slope_cm-1_per_GPa": 5.1, "kinetic_energy_and_motion": "S 78%, Y 21%; stretches Y–S"}, {"frequency_cm-1": 253, "symmetry": "B1u", "allowed_in": "infrared", "gruneisen_parameter": 1.7, "slope_cm-1_per_GPa": 6.6, "kinetic_energy_and_motion": "S 81%, Y 19%; stretches Y–S"}, {"frequency_cm-1": 259, "symmetry": "B3u", "allowed_in": "infrared", "gruneisen_parameter": 1.62, "slope_cm-1_per_GPa": 6.4, "kinetic_energy_and_motion": "S 91%; stretches Y–S"}, {"frequency_cm-1": 260, "symmetry": "Ag", "allowed_in": "Raman", "gruneisen_parameter": 1.63, "slope_cm-1_per_GPa": 6.5, "kinetic_energy_and_motion": "S 75%, Y 24%; stretches Y–S"}, {"frequency_cm-1": 262, "symmetry": "B2g", "allowed_in": "Raman", "gruneisen_parameter": 1.37, "slope_cm-1_per_GPa": 5.5, "kinetic_energy_and_motion": "S 87%; stretches Y–S"}, {"frequency_cm-1": 264, "symmetry": "Ag", "allowed_in": "Raman", "gruneisen_parameter": 1.21, "slope_cm-1_per_GPa": 4.9, "kinetic_energy_and_motion": "S 90%; stretches Y–S"}, {"frequency_cm-1": 282, "symmetry": "B3u", "allowed_in": "infrared", "gruneisen_parameter": 0.96, "slope_cm-1_per_GPa": 4.2, "kinetic_energy_and_motion": "S 78%, Y 21%; stretches Y–S"}, {"frequency_cm-1": 287, "symmetry": "Ag", "allowed_in": "Raman", "gruneisen_parameter": 1.21, "slope_cm-1_per_GPa": 5.3, "kinetic_energy_and_motion": "S 96%; stretches Y–S"}, {"frequency_cm-1": 287, "symmetry": "B1u", "allowed_in": "infrared", "gruneisen_parameter": 1.01, "slope_cm-1_per_GPa": 4.5, "kinetic_energy_and_motion": "S 86%; stretches Y–S"}, {"frequency_cm-1": 294, "symmetry": "B2g", "allowed_in": "Raman", "gruneisen_parameter": 1.18, "slope_cm-1_per_GPa": 5.3, "kinetic_energy_and_motion": "S 83%, Y 16%; stretches Y–S"}, {"frequency_cm-1": 302, "symmetry": "B1u", "allowed_in": "infrared", "gruneisen_parameter": 0.96, "slope_cm-1_per_GPa": 4.4, "kinetic_energy_and_motion": "S 87%; stretches Y–S"}, {"frequency_cm-1": 308, "symmetry": "B2g", "allowed_in": "Raman", "gruneisen_parameter": 1.21, "slope_cm-1_per_GPa": 5.7, "kinetic_energy_and_motion": "S 88%; stretches Y–S"}, {"frequency_cm-1": 315, "symmetry": "B3u", "allowed_in": "infrared", "gruneisen_parameter": 1.02, "slope_cm-1_per_GPa": 4.9, "kinetic_energy_and_motion": "S 92%; stretches Y–S"}, {"frequency_cm-1": 323, "symmetry": "B3u", "allowed_in": "infrared", "gruneisen_parameter": 0.92, "slope_cm-1_per_GPa": 4.6, "kinetic_energy_and_motion": "S 79%, Y 21%; stretches Y–S"}, {"frequency_cm-1": 327, "symmetry": "B1u", "allowed_in": "infrared", "gruneisen_parameter": 0.96, "slope_cm-1_per_GPa": 4.8, "kinetic_energy_and_motion": "S 85%; stretches Y–S"}, {"frequency_cm-1": 331, "symmetry": "Ag", "allowed_in": "Raman", "gruneisen_parameter": 1.09, "slope_cm-1_per_GPa": 5.5, "kinetic_energy_and_motion": "S 90%; stretches Y–S"}, {"frequency_cm-1": 336, "symmetry": "B2g", "allowed_in": "Raman", "gruneisen_parameter": 1.0, "slope_cm-1_per_GPa": 5.2, "kinetic_energy_and_motion": "S 87%; stretches Y–S"}], "bulk_modulus_GPa": 65, "percent_change_of_axes_for_1_percent_of_volume": {"a": 0.43, "b": 0.28, "c": 0.29}}, "ground_state": {"method": "r²SCAN+rVV10", "program": "dft", "energy_above_hull_meV_per_atom": 0, "magnetic_order": "none"}, "notes_on_the_results": {"notes": ["A separate calculation of its harmonic spectrum, by frozen waves, found no imaginary mode at its own wavevectors."]}, "run_times": {"this_property": ["r²SCAN+rVV10 relaxation in a fixed cell, 6 runs (28 atoms, 81 k-points): from 23 s (3 steps) to 39 s (5 steps) on 16 vCPUs (AMD EPYC), summing to 3.0 min.", "r²SCAN+rVV10 finite-difference Γ-point phonons with their ground state, 3 runs (28 atoms, 24 k-points): 3.2 to 3.5 min each on 16 vCPUs (AMD EPYC), summing to 10 min.", "Together these used 3.5 vCPU-hours."]}}